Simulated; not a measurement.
{"reaction": "[Sb(OiPr)3]2 → 2 Sb(OiPr)3", "what": "Splitting the dimer of triisopropoxoantimony, in the gas", "ligands": {"OiPr": "isopropoxo"}, "about": "Each species is calculated as one uncharged molecule in vacuum, in its lowest form found, whatever its form in a real solid, liquid or vapour. Molecules are chosen to fill series, and some have never been made.", "series": ["Splitting the dimer of M(OiPr)3, in the gas", "Splitting the dimer of SbZ3, in the gas"], "method": {"program": "The DFT code, in Gaussian basis sets, with all electrons and scalar relativity (X2C).", "structures": "Shapes, conformers and spins were searched with the learned potential OrbMol-v2. The lowest few of each spin were then relaxed in PBE0-D3(BJ), which also gave the harmonic vibrations. That used x2c-TZVPPall on C and H, and the energies' basis on other atoms.", "energies": "Single points on those structures, each with a search for lower electronic states, in x2c-TZVPPall (quadruple zeta from K on) with added diffuse functions, and with no counterpoise correction. Open shells are unrestricted, and so is a singlet where that lowers it. Each species has the spin that is lowest in ωB97M-V, which is the main method. ωB97M(2) is a double hybrid.", "thermal_terms": "An ideal gas at 1 bar, of rigid rotors with PBE0-D3(BJ)'s unscaled harmonic vibrations. The entropy of modes under about 100 cm⁻¹ is damped by Grimme's formula. Only one conformer counts, so entropies and free energies of floppy molecules are rough. All the methods share these terms, and the spin–orbit shift.", "charges_and_bond_orders": "Intrinsic charges and spin populations come from the DFT code's own form of intrinsic atomic orbitals, and bond orders are Wiberg–Mayer indices in similar orbitals.", "spin_orbit_coupling": "Its shift is that of self-consistent two-component PBE0, in a triple-zeta basis with spin–orbit core potentials on heavy atoms. A light degenerate radical has its first-order lowering instead, and a free F, Cl or Br atom has its hydride's shift plus that lowering (an atom's from the DFT code's built-in PBE atom)."}, "check_against_measurements": "This reaction counts as unchecked, as the check had too few cases like it. On 20 measured enthalpies of splitting dimers (halides of Li, Na, K, Al, Ga, In, Sn and Fe, and Al2Me6), ωB97M-V is off by a mean of 5 kJ/mol (3.1%), and passes the marks that were set beforehand.", "check_of_the_search": "Of 139 random reactions that were searched again, with 2.5 times the effort and other random starts, 0 of 263 species and 2 of 32 saddles came out over 4 kJ/mol lower. The largest fall in a barrier was 41 kJ/mol (13%). The reaction enthalpies moved by a mean of 0.1 kJ/mol (0.04%). That leaves out 1 whose repeat hadn't ended.", "products_less_reactants": {"enthalpy_at_298_K_kJ_per_mol": {"ωB97M-V": 65.0, "PBE0-D3(BJ)": 60.0, "r²SCAN-D4": 56.2, "ωB97M(2)": 59.8}, "agreement": "The 4 values agree on its sign. They span 9 kJ/mol, or 14% of ωB97M-V's.", "its_parts_kJ_per_mol": {"ωB97M-V electronic energy": 70.3, "spin–orbit shift": -0.1, "PBE0-D3(BJ) zero-point energy": -3.7, "heating to 298 K": -1.5}, "PBE0-D3(BJ)_entropy_at_298_K_J_per_mol_K": 220, "ωB97M-V_Gibbs_energy_at_1_bar_kJ_per_mol": {"298 K": 0, "500 K": -47, "700 K": -93}, "D3(BJ)_dispersion's_part_of_PBE0's_value_kJ_per_mol": 43.8}, "ceilings_on_the_rate": {"method": "A rough ceiling, as no path was searched: the equilibrium constant, times the rate at which the two products would rejoin if every collision of hard spheres 5 Å across did so, and at most kT/h. A barrier to rejoining, a change of spin or the need to line up makes the real rate lower, perhaps by powers of ten. It's the forward rate alone, in the high-pressure limit, so a small molecule at a reactor's pressure can be far slower, and a surface far faster. The rates aren't checked against measurements, and an error of 10 kJ/mol changes one 8-fold at 300 °C. The methods share their entropies, whose error can be tenfold too, and isn't in the spread.", "200 °C": "In every method it's at the cap that kT/h sets, 10^13.0 per s, so the energies don't limit it.", "300 °C": "In every method it's at the cap that kT/h sets, 10^13.1 per s, so the energies don't limit it.", "400 °C": "In every method it's at the cap that kT/h sets, 10^13.1 per s, so the energies don't limit it."}, "species": [{"species": "[Sb(OiPr)3]2", "name": "triisopropoxoantimony dimer", "formula": "C18H42O6Sb2", "spin": "singlet", "starts_relaxed": {"by the learned potential": 88, "by DFT, until clearly higher": 4}, "in_PBE0-D3(BJ)": {"bonds_to_the_centre": [{"ligand": "OiPr", "count": 2, "distances_Å": {"Sb–O": 1.984}, "bond_order": 0.68, "relaxed_force_constant_N_per_m": 258, "ligand's_intrinsic_charge_e": -0.51}, {"ligand": "OiPr", "count": 2, "binds": "bridging", "distances_Å": {"Sb–O": [1.991, 2.59]}, "sum_of_those_bonds'_orders": 0.82, "ligand's_intrinsic_charge_e": -0.44}, {"ligand": "OiPr", "count": 2, "distances_Å": {"Sb–O": 1.947}, "bond_order": 0.76, "relaxed_force_constant_N_per_m": 300, "ligand's_intrinsic_charge_e": -0.48}], "angles_degrees": {"O–Sb–O": [69, 83, 89, 95, 97, 158]}, "distance_between_the_centres_Å": 3.781, "bond_order_between_the_centres": 0.0, "centre's_charge_e": {"intrinsic": 1.43, "Bader": 1.94}, "dipole_moment_D": 0.03, "highest_filled_level_eV": -6.94, "orbital_gap_eV": 6.5, "zero_point_energy_kJ_per_mol": 1548.0, "entropy_at_298_K_J_per_mol_K": 938, "strongest_harmonic_infrared_bands_[cm⁻¹,km/mol]": [[603, 312], [1007, 286], [1147, 368], [1158, 349], [3128, 319]], "atoms_Å": "Sb 0.000 0.000 0.000; C -1.284 -0.227 -3.476; C -0.213 -1.024 -2.755; C 0.745 -1.694 -3.720; O 0.535 -0.181 -1.902; H -0.822 0.572 -4.061; H -1.862 -0.862 -4.151; H -1.972 0.232 -2.763; H -0.712 -1.814 -2.167; H 1.500 -2.263 -3.176; H 1.255 -0.938 -4.321; H 0.215 -2.372 -4.393; C 3.291 -1.267 -0.207; C 2.986 0.208 -0.374; C 4.159 1.073 0.034; O 1.856 0.584 0.423; H 2.447 -1.877 -0.535; H 4.156 -1.548 -0.812; H 3.500 -1.487 0.840; H 2.740 0.407 -1.419; H 4.478 0.845 1.054; H 5.006 0.885 -0.629; H 3.903 2.132 -0.028; C 0.622 3.751 -0.243; C -0.196 2.769 -1.062; C -1.332 3.451 -1.795; O -0.759 1.781 -0.207; H 1.051 4.524 -0.885; H -0.007 4.236 0.506; H 1.436 3.236 0.268; H 0.457 2.287 -1.798; H -1.894 2.728 -2.387; H -2.015 3.915 -1.080; H -0.952 4.226 -2.464; Sb 2.037 1.320 2.899; C 3.314 1.612 6.379; C 2.236 2.382 5.639; C 1.265 3.059 6.586; O 1.501 1.514 4.800; H 2.859 0.819 6.976; H 3.880 2.268 7.044; H 4.011 1.150 5.677; H 2.727 3.166 5.036; H 0.507 3.609 6.027; H 0.761 2.307 7.198; H 1.783 3.755 7.248; C -1.271 2.568 3.109; C -0.949 1.098 3.277; C -2.115 0.218 2.876; O 0.182 0.731 2.477; H -0.431 3.188 3.432; H -2.135 2.841 3.718; H -1.488 2.785 2.063; H -0.697 0.903 4.322; H -2.442 0.441 1.858; H -2.960 0.397 3.544; H -1.846 -0.837 2.939; C 1.431 -2.440 3.143; C 2.209 -1.440 3.975; C 3.323 -2.100 4.761; O 2.793 -0.459 3.125; H 0.982 -3.206 3.779; H 2.092 -2.933 2.426; H 0.634 -1.939 2.592; H 1.526 -0.953 4.682; H 3.856 -1.364 5.363; H 4.037 -2.568 4.079; H 2.925 -2.870 5.426"}}, {"species": "Sb(OiPr)3", "name": "triisopropoxoantimony", "formula": "C9H21O3Sb", "spin": "singlet", "starts_relaxed": {"by the learned potential": 52, "by DFT, until clearly higher": 2}, "in_PBE0-D3(BJ)": {"bonds_to_the_centre": [{"ligand": "OiPr", "count": 1, "distances_Å": {"Sb–O": 1.959}, "bond_order": 0.72, "relaxed_force_constant_N_per_m": 301, "ligand's_intrinsic_charge_e": -0.49}, {"ligand": "OiPr", "count": 2, "distances_Å": {"Sb–O": 1.939}, "bond_order": 0.77, "relaxed_force_constant_N_per_m": 319, "ligand's_intrinsic_charge_e": -0.47}], "angles_degrees": {"O–Sb–O": [93, 96, 101]}, "centre's_charge_e": {"intrinsic": 1.44, "Bader": 1.91}, "dipole_moment_D": 1.36, "highest_filled_level_eV": -7.31, "orbital_gap_eV": 6.68, "zero_point_energy_kJ_per_mol": 772.2, "entropy_at_298_K_J_per_mol_K": 579, "strongest_harmonic_infrared_bands_[cm⁻¹,km/mol]": [[620, 134], [994, 290], [1146, 145], [1160, 121], [3131, 190]], "atoms_Å": "Sb 0.000 0.000 0.000; C 1.611 -3.629 1.200; C 1.011 -2.289 1.572; C 1.572 -1.752 2.874; O 1.286 -1.387 0.510; H 1.186 -3.991 0.263; H 2.691 -3.531 1.072; H 1.418 -4.371 1.978; H -0.076 -2.417 1.679; H 2.651 -1.609 2.785; H 1.121 -0.790 3.127; H 1.380 -2.443 3.697; C 1.690 -0.516 -3.798; C 1.884 -0.523 -2.297; C 3.231 0.037 -1.888; O 0.842 0.266 -1.726; H 0.720 -0.935 -4.065; H 1.740 0.506 -4.180; H 2.468 -1.107 -4.287; H 1.812 -1.551 -1.927; H 3.347 -0.006 -0.804; H 4.042 -0.539 -2.339; H 3.321 1.076 -2.212; C -1.958 -1.892 -2.718; C -1.307 -2.281 -1.406; C -1.933 -3.521 -0.802; O -1.449 -1.211 -0.478; H -1.852 -2.689 -3.457; H -3.023 -1.702 -2.563; H -1.502 -0.985 -3.115; H -0.242 -2.480 -1.582; H -2.991 -3.343 -0.597; H -1.442 -3.785 0.135; H -1.850 -4.368 -1.486"}}], "notes_on_the_results": {"remarks": ["The dimer is bridged by 2 OiPr."]}, "run_times": ["search over shapes, conformers and spins, with the learned potential OrbMol-v2, 2 runs (34 to 68 atoms): 417 to 2,824 s each on 4 vCPUs (AMD EPYC).", "PBE0-D3(BJ) relaxations and vibrations, in the DFT code (68 atoms): 139 s on one H200.", "single points in four functionals, with PBE0's charges and bond orders, in the DFT code (68 atoms): 50 s on one H200.", "PBE0-D3(BJ) relaxations and vibrations, in the DFT code (34 atoms): 405 s on 16 vCPUs (AMD EPYC).", "single points in four functionals, with PBE0's charges and bond orders, in the DFT code (34 atoms): 230 s on 16 vCPUs (AMD EPYC).", "PBE0 single points without and with spin–orbit coupling, in the DFT code (68 atoms): 55 s on 32 vCPUs (AMD EPYC).", "PBE0 single points without and with spin–orbit coupling, in the DFT code (34 atoms): 36 s on 16 vCPUs (AMD EPYC)."]}